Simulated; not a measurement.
{"formula": "RbCr2SnO8", "space_group": "C2/m", "property": "band gap", "method": {"name": "HSE06, without phonons or spin–orbit coupling", "program": "dft", "known_error": "In our tests HSE06 and r²SCAN disagreed on which magnets are half-metals, as on Co₂MnSi and Co₂FeSi, and we have no test of one spin's gap against measurement."}, "notes": ["HSE06 exaggerates a metal's splitting of the spins, and can make a half-metal of one that really has no such gap, or no moments.", "The calculation keeps the crystal's symmetry, so it could miss a gap that needs orbitals or charges to order, or atoms to pair.", "The remaining notes are on the crystal's structure and ground state.", "r²SCAN+U can choose the wrong magnetic order, or give one to a crystal that really has none."], "caution": "The crystal's structure or ground state is in some doubt; see the notes after the results.", "values": {"band_gap_eV": 0.0, "gap_of_one_spin_eV": 4.42, "sizes_of_the_largest_moments_within_atomic_spheres_μB": {"Cr": 0.45}}, "structure": {"cell": {"a": 8.681, "b": 5.611, "c": 8.174, "beta": 96.79}, "sites": [["Rb", "2a", 0, 0, 0], ["Cr", "4i", 0.3827, 0, 0.7021], ["Sn", "2c", 0, 0, 0.5], ["O", "4i", 0.2361, 0, 0.5484], ["O", "4i", 0.3186, 0, 0.8772], ["O", "8j", 0.0102, 0.2513, 0.3183]], "relaxed_in": "r²SCAN+U (U = 1 eV on Cr)", "starting_structure": "a calculated one from the Alexandria database"}, "ground_state": {"method": "r²SCAN+U", "program": "dft", "energy_above_hull_meV_per_atom": 81, "band_gap_eV": 0.0, "band_gap_with_spin_orbit_eV": 0.0, "magnetic_order": "ferromagnetic", "kind_of_order_is_decided_in_this_method": false}, "notes_on_the_results": {"notes": ["It is a half-metal in HSE06: the minority spin has a gap of 4.42 eV, with the Fermi level about 2.9 eV above the gap's lower edge.", "In r²SCAN+U it is a half-metal too.", "The remaining notes are on the crystal's structure and ground state.", "The magnetic order is undecided, since the lowest states are too close to rank with confidence.", "The ground state's Fermi level lies about 0.5 eV above a gap of about 1.9 eV, with 1 electron between them for every 12 atoms.", "The crystal comes out as a metal with its U, which suits insulators: a U favours moments, and an order of charges or orbitals that would open a gap can be missed."]}, "run_times": {"this_property": ["HSE06 single point with band energies, 2 runs (12 atoms, 90 k-points, bands at 6 k-points, spin-polarised): 87 to 89 s each on 16 vCPUs (Intel Xeon).", "PBEsol+U single point, 2 runs (12 atoms, 18 k-points, spin-polarised): 7 to 9 s each on 4 vCPUs (Intel Xeon).", "PBEsol+U search for the lowest filling of the orbitals (12 atoms, 18 k-points, spin-polarised, light settings): 2.6 min on 4 vCPUs (Intel Xeon).", "Together these used 58 vCPU-minutes."]}}